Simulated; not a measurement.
{"formula": "CoMnCrO4", "space_group": "P4_122", "property": "relaxed structure and formation energy", "method": {"name": "r²SCAN+U (U = 2.3 eV on Co, 1.7 eV on Mn and 1 eV on Cr)", "program": "dft", "known_error": "On oxides and halides with a U in our tests, it missed measured formation enthalpies by 0.03 eV per atom and volumes by 1% on average. Its competing phases and elements may have used any of our builds. Put on one zero, their energies agreed within 0.13 meV per atom in nine of ten, but about one magnetic run in fifty ended in another state."}, "notes": ["A learned potential took the relaxation's first steps, and DFT finished it. No distortion of lower symmetry was looked for, except any that an order of spins or orbitals brings, so the crystal may be unstable against one.", "The hull is built from a list of measured and predicted phases of these elements, in the same method. Most of those were relaxed by a learned potential and then loosely by DFT, which in a few left the potential's cell as it was.", "The energies of the metals with a U, and of O₂, F₂ and Cl₂, each have a shift that is fitted to measured formation enthalpies.", "A label such as O1 counts that element's sites, in the structure's order.", "The formation energy is relative to Co's fitted energy, Mn's fitted energy, Cr's fitted energy and O₂'s fitted energy.", "In our tests on oxides, the gap in r²SCAN with a U missed measured ones by 0.5 eV on average, and was about as often too wide as too narrow.", "r²SCAN+U can choose the wrong magnetic order, or give one to a crystal that really has none."], "structure": {"cell": {"a": 5.887, "c": 8.315}, "sites": [["Co", "4a", 0, 0.2453, 0], ["Mn", "4c", 0.2483, 0.2483, 0.375], ["Cr", "4b", 0.5, 0.2461, 0], ["O", "8d", 0.0268, 0.2435, 0.7681], ["O", "8d", 0.2433, 0.4674, 0.9888]], "relaxed_in": "r²SCAN+U (U = 2.3 eV on Co, 1.7 eV on Mn and 1 eV on Cr)", "before_relaxation": {"source": "a calculated one from the Open Quantum Materials Database", "space_group": "P4_122", "cell": {"a": 5.893, "c": 8.312}, "sites": [["Co", "4a", 0, 0.2443, 0], ["Mn", "4c", 0.2489, 0.2489, 0.375], ["Cr", "4b", 0.5, 0.2431, 0], ["O", "8d", 0.0241, 0.2411, 0.7681], ["O", "8d", 0.2426, 0.467, 0.9903]]}}, "values": {"formation_energy_eV_per_atom": -1.911, "energy_above_hull_meV_per_atom": 73, "band_gap_eV": 2.01, "gap_is_direct": false, "least_direct_gap_eV": 2.1, "density_g_per_cm3": 5.3, "volume_Å3_per_atom": 10.29, "magnetic_order": "antiferromagnetic", "kind_of_order_is_decided_in_this_method": true, "net_moment_μB_per_formula_unit": 0.0, "dimensions_of_bonding": 3, "is_polar": false, "nearest_neighbours_Å": {"Co–O": 1.93, "Cr–O": 1.99, "Mn–O": 2.01}, "neighbours": {"Co": "6 O (2 at 1.93 and 4 at 1.94 Å) [CoO₆ octahedron, angles 82 to 98°]", "Mn": "4 O (2 at 2.01 and 2 at 2.02 Å) [MnO₄ tetrahedron]", "Cr": "6 O (2 at 1.99 and 4 at 2.00 Å) [CrO₆ octahedron, angles 81 to 99°]", "O1": "2 Co at 1.93 and 1.94 Å, 1 Cr at 1.99 Å and 1 Mn at 2.01 Å", "O2": "1 Co at 1.94 Å, 2 Cr at 2.00 Å and 1 Mn at 2.02 Å"}, "shortest_distances_of_other_pairs_Å": {"Co–Co": 2.91, "Co–Cr": 2.94, "Cr–Cr": 2.96, "Co–Mn": 3.41, "Mn–Cr": 3.43, "Mn–Mn": 3.59}, "lowest_mixture_of_other_formulas": [{"formula": "CoCr2O4", "space_group": "Fd-3m", "share_of_atoms": 0.5, "formation_energy_eV_per_atom": -2.13, "structure_is_from": "the Materials Project"}, {"formula": "CoMn2O4", "space_group": "I4_1/amd", "share_of_atoms": 0.5, "formation_energy_eV_per_atom": -1.839, "structure_is_from": "the Materials Project"}], "energy_above_that_mixture_meV_per_atom": 73}, "notes_on_the_results": {"notes": ["Through its 6 O, Co shares edges with 2 Co and 4 Cr, and corners with 6 Mn. Through its 4 O, Mn shares corners with 6 Co and 6 Cr. Through its 6 O, Cr shares edges with 4 Co and 2 Cr, and corners with 6 Mn.", "Another structure of this formula, one from the Materials Project in space group Imma, lies 2 meV per atom above the crystal, which counts as a tie, and has nearly the same volume.", "Occupations of the d shells' natural orbitals, out of 1 for each spin, with U = 2.3 eV on Co and 1 eV on Cr and 1.7 eV on Mn: Co, majority 1.00, 0.99 × 2, 0.35, 0.31 and minority 1.00, 0.99 × 2, 0.33, 0.31; Mn, majority 0.99 × 2, 0.98 × 3 and minority 0.08 × 3, 0.03 × 2; Cr, majority 0.98 × 3, 0.31, 0.30 and minority 0.24 × 2, 0.09, 0.08 × 2.", "The band gap is indirect, from X to M. The least direct gap lies at M."]}, "run_times": {"relaxation_and_ground_state": ["The learned potential PET-OMat, first guess at the structure, which DFT may not use (28 atoms): 18 s on 4 vCPUs (AMD EPYC).", "r²SCAN+U single point, 7 runs (28 atoms, spin-polarised): from 69 s (32 k-points, light settings) to 2.7 min (36 k-points) on 4 vCPUs (Intel Xeon), summing to 12 min.", "r²SCAN+U single point, 38 runs (spin-polarised): from 14 s (28 atoms, 32 k-points, light settings) to 21 min (28 atoms, 192 k-points) on 16 vCPUs, summing to 62 min.", "r²SCAN+U search for the lowest filling of the orbitals, 2 runs (28 atoms, 8 k-points, spin-polarised, light settings): 30 min each on 4 vCPUs (Intel Xeon).", "r²SCAN+U relaxation, 9 runs (spin-polarised): from 22 s (28 atoms, 32 k-points, 6 steps) to 2.9 min (28 atoms, 32 k-points, 10 steps) on 16 vCPUs, summing to 11 min.", "r²SCAN+U single point with band energies, 3 runs (28 atoms, 192 k-points, spin-polarised): from 48 s (bands at 30 k-points) to 3.8 min (bands at 97 k-points) on 16 vCPUs, summing to 5.4 min.", "Together these used 26 vCPU-hours."]}}